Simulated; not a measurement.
{"formula": "La2Rh3PtGa4", "space_group": "P-4m2", "property": "electric field gradients and quadrupole couplings", "method": {"name": "r²SCAN", "program": "dft", "known_error": "These runs use's own PAW data, which differ from the ground state's."}, "notes": ["The gradients are for atoms at rest. Vzz is the tensor's principal value of largest size. A coupling is the size of eQVzz/h, for the isotope's tabulated quadrupole moment Q (Stone, IAEA, INDC(NDS)-0833, 2021). A site's number counts its element's sites in the structure's order.", "Spin–orbit coupling is left out, which can move the gradients at and beside Pt. In our tests it moved some heavy elements' by next to nothing, and Bi's in Bi₂Se₃ by over half.", "We haven't compared a gradient at Pt with measurement, so the known error doesn't cover it."], "caution": "Some of these results are doubtful; see the notes after them.", "structure": {"cell": {"a": 4.279, "c": 10.334}, "sites": [["La", "2g", 0, 0.5, 0.2487], ["Rh", "1a", 0, 0, 0], ["Rh", "2g", 0, 0.5, 0.6287], ["Pt", "1b", 0.5, 0.5, 0], ["Ga", "1c", 0.5, 0.5, 0.5], ["Ga", "1d", 0, 0, 0.5], ["Ga", "2g", 0, 0.5, 0.8718]], "relaxed_in": "r²SCAN", "starting_structure": "a calculated one from the Alexandria database"}, "values": {"sites": {"La": {"Vzz_1e21_V_per_m2": 1.61, "asymmetry": 0.87, "isotope": "139La", "quadrupole_coupling_size_MHz": 8.0, "highest_NQR_line_MHz": 1.58}, "Rh1": {"Vzz_1e21_V_per_m2": 4.27, "asymmetry": 0.0}, "Rh2": {"Vzz_1e21_V_per_m2": -5.82, "asymmetry": 0.03}, "Pt": {"Vzz_1e21_V_per_m2": 16.7, "asymmetry": 0.0, "Vzz_axis": "along c"}, "Ga1": {"Vzz_1e21_V_per_m2": -1.86, "asymmetry": 0.0, "isotope": "69Ga", "quadrupole_coupling_size_MHz": 7.69, "highest_NQR_line_MHz": 3.85}, "Ga2": {"Vzz_1e21_V_per_m2": -1.71, "asymmetry": 0.0, "isotope": "69Ga", "quadrupole_coupling_size_MHz": 7.09, "highest_NQR_line_MHz": 3.54}, "Ga3": {"Vzz_1e21_V_per_m2": -4.66, "asymmetry": 0.09, "isotope": "69Ga", "quadrupole_coupling_size_MHz": 19.3, "highest_NQR_line_MHz": 9.64}}}, "ground_state": {"method": "r²SCAN", "program": "dft", "energy_above_hull_meV_per_atom": 43, "magnetic_order": "none"}, "notes_on_the_results": {"notes": ["By Löwdin's projections in the DFT code, Pt's d orbitals hold 8.96 electrons, and dxy + dx²−y² − (dxz + dyz)/2 − dz² is −0.07, with z along the axis of Vzz. These counts move charge from anions to cations, so they compare only between sites with like neighbours, and to about 0.03 electron. A positive imbalance makes Vzz more positive, but uneven p orbitals, which aren't counted, often outweigh it.", "The gradient at Pt is what is left of large parts that cancel.", "At La, Rh1, Rh2, Ga1, Ga2 and Ga3, a coarser mesh of k-points may change the gradient by up to a quarter, or by 0.04 × 10²¹ V/m² where it is small.", "Where the asymmetry is near 1, Vzz's sign and axis say little."]}, "run_times": {"this_property": ["r²SCAN single point with electric field gradients (10 atoms, 2,250 k-points): 3.5 min on 4 vCPUs (Intel Xeon).", "r²SCAN single point with electric field gradients on a coarser k-mesh as a check (10 atoms, 968 k-points): 56 s on 4 vCPUs (Intel Xeon).", "r²SCAN single point (10 atoms, 486 k-points): 49 s on 4 vCPUs (AMD EPYC).", "Together these used 21 vCPU-minutes."]}}